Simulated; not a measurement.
{"formula": "Sr12Al14O33", "space_group": "I-4", "property": "Bader charges", "method": {"name": "r²SCAN, with Bader's analysis of the density", "program": "our DFT code", "known_error": "In our tests on over 100 crystals, our DFT code's and VASP's mean charges of an element differed by 0.01 e in the median, and by about 0.3 e at most, in perchlorates, where our DFT code's match a calculation with all the electrons."}, "notes": ["Sites are numbered by element in the order of the structure's list, and are given only where an element's atoms differ by 0.05 e or more.", "A Bader charge is not an oxidation state: in a salt it's usually smaller, and in an alloy it also counts how the atoms share the space.", "Our own script averages the atoms' charges, and gives any maximum of the density on a bond between two like atoms of a non-metal or metalloid to those atoms.", "The remaining notes are on the crystal's structure and ground state.", "The gap in r²SCAN is typically 20 to 30% too narrow, by our tests."], "values": {"mean_charges_e": {"Sr": 1.62, "Al": 2.56, "O": -1.67}, "charges_of_unlike_sites_e": {"Sr1": 1.58, "Sr2": 1.63, "Sr3": 1.63, "Sr4": 1.62, "O1": -1.47, "O2": -1.69, "O3": -1.7, "O4": -1.71, "O5": -1.69, "O6": -1.63, "O7": -1.63, "O8": -1.7, "O9": -1.69}, "mean_basin_volumes_Å3": {"Sr": 18.1, "Al": 3.6, "O": 18.9}}, "structure": {"cell": {"a": 12.345, "c": 12.265}, "sites": [["Sr", "4e", 0, 0, 0.3147], ["Sr", "4f", 0, 0.5, 0.5199], ["Sr", "8g", 0.1054, 0.2427, 0.1176], ["Sr", "8g", 0.1392, 0.7598, 0.6214], ["Al", "2a", 0, 0, 0], ["Al", "2c", 0, 0.5, 0.25], ["Al", "8g", 0.0127, 0.766, 0.8553], ["Al", "8g", 0.0187, 0.7299, 0.3889], ["Al", "8g", 0.1269, 0.2514, 0.6236], ["O", "2b", 0, 0, 0.5], ["O", "8g", 0.0366, 0.2044, 0.7231], ["O", "8g", 0.0415, 0.2977, 0.5182], ["O", "8g", 0.0412, 0.8902, 0.9193], ["O", "8g", 0.0513, 0.598, 0.34], ["O", "8g", 0.0701, 0.3182, 0.9314], ["O", "8g", 0.0631, 0.1957, 0.3035], ["O", "8g", 0.1439, 0.7114, 0.8285], ["O", "8g", 0.1511, 0.7805, 0.4169]], "relaxed_in": "r²SCAN", "starting_structure": "a calculated one from the Materials Project"}, "ground_state": {"method": "r²SCAN", "program": "our DFT code", "energy_above_hull_meV_per_atom": 18, "magnetic_order": "none"}, "notes_on_the_results": {"notes": ["The basins leave out 5% of the cell, where the density is under 0.001 electrons per bohr³."]}, "run_times": {"this_property": ["Our DFT code, r²SCAN single point with Bader charges (59 atoms, 45 k-points): 33 s on 16 vCPUs (AMD EPYC)."]}}